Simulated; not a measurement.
{"formula": "Y5AgZn2", "space_group": "I4/mcm", "property": "plasma frequency and Fermi velocity", "method": {"name": "r²SCAN", "program": "The DFT code and BoltzTraP2 26.3.1", "known_error": "In our tests on 28 metals, its plasma frequencies missed the measured ones by 13% in the median and were mostly too high, most of all in the magnets Fe and FeSn, at 1.7 and 2.6 times the measured."}, "notes": ["BoltzTraP2 interpolated the bands from 330 irreducible k-points. The sums over the Fermi surface are at 300 K, without spin–orbit coupling. The plasma frequency is Drude's, unscreened. All electrons are taken to have one mean free path λ, which isn't calculated. Correlations that make electrons heavier are left out."], "structure": {"cell": {"a": 7.381, "c": 15.289}, "sites": [["Y", "4c", 0, 0, 0], ["Y", "16l", 0.1679, 0.6679, 0.1487], ["Ag", "4a", 0, 0, 0.25], ["Zn", "8h", 0.3796, 0.8796, 0]], "relaxed_in": "r²SCAN", "starting_structure": "a calculated one from the Alexandria database"}, "values": {"plasma_frequency_eV": 2.03, "rms_fermi_velocity_1e5_m_per_s": 2.14, "resistivity_times_mean_free_path_1e-16_ohm_m2": 28.2, "lowest_plasma_frequency_eV": 1.94, "highest_plasma_frequency_eV": 2.07, "resistivity_times_mean_free_path_along_best_axis_1e-16_ohm_m2": 27.9, "resistivity_times_mean_free_path_along_worst_axis_1e-16_ohm_m2": 28.4}, "ground_state": {"method": "r²SCAN", "program": "dft", "energy_above_hull_meV_per_atom": 43, "magnetic_order": "none"}, "notes_on_the_results": {"notes": ["The plasma frequency is 2.07 eV in the ab plane and 1.94 along c, with a root mean square of 2.03. On their own k-mesh, these sums have 0.90 states per eV and atom at the Fermi level.", "The resistivity times λ is 28.4 × 10⁻¹⁶ Ω m² in the ab plane and 27.9 along c, with a harmonic mean of 28.2."]}, "run_times": {"this_property": ["r²SCAN single point with band energies, 7 runs (16 atoms, 147 k-points): from 13 s (bands at 27 k-points) to 92 s (bands at 320 k-points) on 16 vCPUs (Intel Xeon), summing to 5.7 min.", "BoltzTraP2, band interpolation and Boltzmann transport, 4 runs (16 atoms, 12 bands): from 3 s (27 irreducible k-points) to 4 s (330 irreducible k-points) on 4 vCPUs (AMD EPYC), summing to 13 s.", "Together these used 91 vCPU-minutes."]}}